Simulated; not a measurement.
{"formula": "PdF4", "space_group": "Fdd2", "property": "self-trapping of a carrier as a small polaron", "of": {"carrier": "hole"}, "method": {"name": "r²SCAN supercell at one k-point, searched from several distortions in PBEsol, with the carrier's self-interaction avoided by taking its energy from an orbital of the distorted, neutral cell and its forces from a run with a twentieth of it, and corrected for the cell's size", "program": "VASP 6.6.1, with our DFT code for the permittivities, and pydefect 0.10.1 for the correction", "known_error": "In 34 cases in oxides and halides, of which only three were free holes, it agreed with measurement on whether a carrier traps itself."}, "notes": ["The remaining notes are on the crystal's structure and ground state.", "In our tests on compounds of Rh, Ir, Pd, Pt or Au with oxygen or a halogen, the gap in r²SCAN was typically 30 to 50% narrower than HSE06's, which may itself be too wide."], "caution": "Some of these results are doubtful; see the notes after them.", "values": {"trapping_energy_eV": null}, "structure": {"cell": {"a": 9.16, "b": 9.426, "c": 5.794}, "sites": [["Pd", "8a", 0, 0, 0], ["F", "16b", 0.1132, 0.0895, 0.7807], ["F", "16b", 0.1144, 0.0915, 0.2589]], "relaxed_in": "r²SCAN", "starting_structure": "a measured one from the Crystallography Open Database"}, "ground_state": {"method": "r²SCAN", "program": "our DFT code", "energy_above_hull_meV_per_atom": 0, "magnetic_order": "none"}, "notes_on_the_results": {"notes": ["The supercell has 80 atoms, and its images lie 10.8 Å apart. In that cell, at one mean-value k-point, away from Γ, VASP relaxed five starting distortions with PBEsol, and then with r²SCAN the lowest that stayed localised and the likeliest that didn't. In r²SCAN, at that k-point, the undistorted cell's highest filled orbital is 65% on F and 35% on Pd, counting only what lies within spheres about the atoms. The hole's level is the energy of the highest filled orbital of the distorted, neutral cell.", "The numbers below aren't settled, and the hole may not be trapped at all, since it is spread over many atoms, and bound only by the correction for the cell's size.", "A localised hole gains only 0.03 eV over a free one at the valence-band top, which is too little to tell whether it traps itself. Its level lies 0.21 eV above that edge, and the distortion costs 0.18 eV of that. In this small cell the hole is on the verge of spreading out, so these numbers are for the lowest-energy structure in which it stayed localised. The true polaron may be a little wider, with a slightly different energy, and its level's depth is less certain than usual.", "18% of its orbital is on one Pd, with 31% in all on two F nearby. The Pd's 6 bonds to F, of 1.85 to 2.02 Å, shorten by between 0.00 and 0.04 Å.", "These energies already include pydefect's correction for the cell's small size, mostly for the ions' polarisation beyond it. It lowers the hole's energy by 0.09 eV and deepens its level by 0.16 eV, but those parts depend on the supercell, and only the totals belong to the crystal. The correction uses a high-frequency permittivity of 3.2 to 4.5 by axis, and a static permittivity of 3.6 to 5.6 by axis.", "Other starting structures left the hole on and around one F (one with 1 Pd neighbour), 0.40 eV higher. Much of the valence-band top lies on Pd.", "Hopping barrier: not settled, since hops are searched for in PBEsol, which doesn't hold the hole in this state."]}, "run_times": {"this_property": ["Our DFT code, r²SCAN single point (10 atoms, 72 k-points): 7 s on 4 vCPUs (AMD EPYC).", "Our DFT code, r²SCAN DFPT Γ-point phonons, permittivity and Born charges with their ground state (10 atoms, 6×6×6 k-mesh, further k-points of its own for the field's response): 29 s on 16 vCPUs (AMD EPYC).", "pydefect, finite-size charge corrections, 4 runs: 2 to 4 s each on 4 vCPUs (AMD EPYC), summing to 12 s."]}}